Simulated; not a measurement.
{"formula": "BaSr3Zn", "space_group": "Pm-3m", "property": "electric field gradients and quadrupole couplings", "method": {"name": "r²SCAN", "program": "dft", "known_error": "These runs use the DFT code's usual PAW data, as the ground state did."}, "notes": ["The gradients are for atoms at rest. Vzz is the tensor's principal value of largest size. A coupling is the size of eQVzz/h, for the isotope's tabulated quadrupole moment Q (Stone, IAEA, INDC(NDS)-0833, 2021).", "The gradients are those of the magnetic state, whose order, uneven filling of the orbitals or slight distortion can give a site a gradient or an asymmetry that the structure's symmetry forbids. Where it makes a site's atoms differ, the largest is given. An NQR line leaves out the hyperfine field of that order, which would split it.", "The remaining notes are on the crystal's structure and ground state.", "r²SCAN can give a metal moments that are too large, or that the real one lacks, and can choose the wrong order."], "structure": {"cell": {"a": 6.364}, "sites": [["Ba", "1a", 0, 0, 0], ["Sr", "3c", 0, 0.5, 0.5], ["Zn", "1b", 0.5, 0.5, 0.5]], "relaxed_in": "r²SCAN", "starting_structure": "a calculated one from the Alexandria database"}, "values": {"sites": {"Ba": {"Vzz_1e21_V_per_m2": 0.0}, "Sr": {"Vzz_1e21_V_per_m2": -6.86, "asymmetry": 0.0, "Vzz_axis": "along ⟨100⟩ (towards a neighbouring Zn)", "isotope": "87Sr", "quadrupole_coupling_size_MHz": 50.6, "highest_NQR_line_MHz": 8.44}, "Zn": {"Vzz_1e21_V_per_m2": 0.0}}}, "ground_state": {"method": "r²SCAN", "program": "dft", "energy_above_hull_meV_per_atom": null, "magnetic_order": "ferrimagnetic"}, "notes_on_the_results": {"notes": ["Among the atoms of Sr, Vzz lies along 3 different directions.", "The remaining notes are on the crystal's structure and ground state.", "We don't give the energy above the hull, which is in doubt."]}, "run_times": {"this_property": ["r²SCAN single point with electric field gradients (5 atoms, 1,458 k-points, spin-polarised): 54 s on 4 vCPUs (Intel Xeon).", "r²SCAN single point with electric field gradients on a coarser k-mesh as a check (5 atoms, 686 k-points, spin-polarised): 37 s on 4 vCPUs (Intel Xeon).", "Together these used 6.1 vCPU-minutes."]}}